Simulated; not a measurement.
{"formula": "Sr3Cu2Ge4", "space_group": "C2/m", "property": "optical response and colour of a metal", "method": {"name": "r²SCAN", "program": "dft", "known_error": "In our tests on 21 metals, its reflectance near 633 nm missed the measured one by 4 percentage points in the median, but by 19 to 28 in copper, TiN and AuAl₂, and in an earlier test by 38 in VN."}, "notes": ["The spectrum is that of independent particles, without local fields or spin–orbit coupling. The free electrons' damping isn't calculated, but taken as 0.1 eV. The transitions between bands are smeared by 0.1 eV, and their lifetimes, which would smooth peaks and dips, are left out.", "A reflectance is a flat surface's at normal incidence, and the colour is that of its mirror reflection in daylight. They and ε are means over polarisations. The film is free-standing and has that mean ε, and the sunlight is AM1.5G. The sphere is far smaller than the wavelength, and a value for a range is a mean over photon energy. The dip is the lowest clear local minimum from 390 to 750 nm, and its place is only rough.", "r²SCAN puts the filled d bands of Cu too high, so any transitions from them begin too low, in a true metal by some tenths of an eV.", "The lowest plasmon is taken as the first energy at which ε₁ rises through zero with an ε₂ under 2, or under 5 if that zero is sharp. The strongest peak of energy loss can lie far higher. Over 8 eV ε₁ often grazes zero, so the plasmon can be many eV wide, and another zero could have counted. Its energy hasn't been tested against measurement."], "values": {"unscreened_plasma_energy_of_free_electrons_eV": 3.25, "least_unscreened_plasma_energy_over_polarisations_eV": 1.77, "polarisation_of_plasmon_and_onset": "in the direction in which the crystal conducts best", "lowest_plasmon_eV": 12.65, "interband_onset_eV": null, "reflectance_percent": {"450 nm": 40, "550 nm": 43, "633 nm": 40, "650 nm": 38}, "permittivity_at_633_nm": {"ε1": 7.0, "ε2": 13}, "dip_in_reflectance": {"wavelength_nm": 410, "reflectance_percent": 39}, "interband_ε2": {"0.5 eV": 16, "0.75 eV": 20, "1 eV": 13, "1.25 eV": 11, "1.5 eV": 9.6, "2 eV": 13, "3 eV": 10, "5 eV": 6.2}, "colour_CIELAB": {"L*": 71, "a*": -3, "b*": 2, "C*": 3}, "sunlight_absorbed_by_an_opaque_piece_percent": 57, "daylight_through_a_10_nm_film_percent": 35, "width_of_hyperbolic_range_eV": 0.0, "absorption_of_a_small_sphere_in_water_um2_per_um3": {"400 to 700 nm": 15, "700 to 1350 nm": 7.5}, "mean_interband_ε2_from_800_to_2500_nm": 15}, "structure": {"cell": {"a": 11.858, "b": 4.175, "c": 8.683, "beta": 95.96}, "sites": [["Sr", "2a", 0, 0, 0], ["Sr", "4i", 0.3358, 0, 0.3361], ["Cu", "4i", 0.3912, 0, 0.7183], ["Ge", "4i", 0.0567, 0, 0.3861], ["Ge", "4i", 0.2822, 0, 0.9335]], "relaxed_in": "r²SCAN", "starting_structure": "a calculated one from the Alexandria database"}, "ground_state": {"method": "r²SCAN", "program": "dft", "energy_above_hull_meV_per_atom": 1, "magnetic_order": "none"}, "notes_on_the_results": {"notes": ["The free electrons' plasma energy is 3.25 eV (3.8 along b, 3.8 at 39° from c and 1.8 at 45° from a). The plasmon is given for light polarised in the direction in which the crystal conducts best. That polarisation's ε₁ first rises through zero at 1.01 eV, but with an ε₂ of 22 that is too damped to count as a plasmon. The lowest zero that is sharp, or has little loss, is the plasmon at 12.65 eV.", "Up to 8 eV, the mean ε₂ of the transitions between bands has local peaks of 23 at 0.7 eV and 13 at 2.1 eV. For light polarised in the direction in which the crystal conducts best, the ε₂ of the transitions between bands is already over 1 at 0.3 eV, the lowest energy that is looked at, so no onset is given. A clear window, in which it stays under 1 just above the plasmon, is looked for only where the plasmon lies under 5 eV.", "At 633 nm, by axis, ε is 5.0 + 15i along b, 7.0 + 11i at 18° from c and 9.1 + 11i at 12° from a. Depending on the polarisation, the reflectance runs from 26 to 48%, a contrast of 21 points by the unrounded values.", "Between 0.5 and 5 eV, a small sphere of it in water absorbs with its most prominent peak at 1.36 eV, where its cross-section for each volume is 9.3 μm² per μm³ and ε is 1.6 + 7.3i for the polarisation that absorbs most. By 5 eV that cross-section has risen further, to 70. The sphere's plasmon needs ε₁ near −3.5 and a small ε₂.", "From 3.01 eV to 5.74 eV, ε₁ is negative for one polarisation and positive for another, and that is the widest of several such stretches. But to count as hyperbolic it has to be larger in size than ε₂ in both, and no such range is 0.05 eV wide. Within that stretch it comes nearest at 4.20 eV, where ε is −3.8 + 7.6i at 32° from c and 3.5 + 7.0i at 38° from a."]}, "run_times": {"this_property": ["r²SCAN single point with independent-particle optics (9 atoms, 375 k-points, 138 bands, k·p interpolation between the k-points): 50 s on 16 vCPUs (AMD EPYC)."]}}